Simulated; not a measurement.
{"formula": "U(PO4)(OH)", "space_group": "Cmce", "property": "Bader charges", "method": {"name": "r²SCAN+U (U = 1 eV on uranium), with Bader's analysis of the density", "program": "our DFT code", "known_error": "In our tests on over 100 crystals, our DFT code's and VASP's mean charges of an element differed by 0.01 e in the median, and by about 0.3 e at most, in perchlorates, where our DFT code's match a calculation with all the electrons."}, "notes": ["Sites are numbered by element in the order of the structure's list, and are given only where an element's atoms differ by 0.05 e or more.", "A Bader charge is not an oxidation state: in a salt it's usually smaller, and in an alloy it also counts how the atoms share the space.", "Our own script averages the atoms' charges, and gives any maximum of the density on a bond between two like atoms of a non-metal or metalloid to those atoms.", "The values leave out spin–orbit coupling.", "The remaining notes are on the crystal's structure and ground state.", "The ground state's moments on uranium are the spins alone, without the orbital moments that spin–orbit coupling brings. The real moments on uranium, and their order, may be quite different, or they may vanish.", "In our tests on UO₂, CeO₂ and CeF₃, the gap in r²SCAN+U was about 1 to 3 eV too narrow (against the measured gaps in Chen and Kaltsoyannis, J. Phys. Chem. C 126, 11426, 2022; Lukens et al., Chemical Science, 2023; and Itoh et al., Journal of Luminescence, 2009).", "With spin–orbit coupling a gap in r²SCAN+U is usually too narrow, so it needn't be nearer the real one than the gap without.", "r²SCAN+U can choose the wrong magnetic order, or give one to a crystal that really has none."], "caution": "The crystal's structure or ground state is in some doubt; see the notes after the results.", "values": {"mean_charges_e": {"U": 2.82, "H": 0.61, "P": 3.89, "O": -1.46}, "charges_of_unlike_sites_e": {"O1": -1.25, "O2": -1.53, "O3": -1.52, "O4": -1.51}, "mean_basin_volumes_Å3": {"U": 16.1, "H": 2.5, "P": 2.8, "O": 15.5}}, "structure": {"cell": {"a": 7.013, "b": 9.208, "c": 12.359}, "sites": [["U", "8f", 0, 0.1904, 0.0679], ["H", "8f", 0, 0.1007, 0.8366], ["P", "8f", 0, 0.0923, 0.3623], ["O", "8f", 0, 0.0621, 0.9094], ["O", "8f", 0, 0.0718, 0.6405], ["O", "8f", 0, 0.1571, 0.2489], ["O", "16g", 0.1723, 0.1551, 0.427]], "relaxed_in": "r²SCAN+U (U = 1 eV on uranium)", "starting_structure": "a measured one from the Crystallography Open Database"}, "ground_state": {"method": "r²SCAN+U", "program": "our DFT code", "energy_above_hull_meV_per_atom": 0, "magnetic_order": "antiferromagnetic"}, "notes_on_the_results": {"notes": ["The remaining notes are on the crystal's structure and ground state.", "The ground state's band edges weren't searched for again with spin–orbit coupling, so its gap with that may be too wide."]}, "run_times": {"this_property": ["Our DFT code, r²SCAN+U single point with Bader charges (64 atoms, 48 k-points, spin-polarised): 2.3 min on 16 vCPUs (Intel Xeon)."]}}